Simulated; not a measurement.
{"formula": "Li3YI6", "space_group": "C2", "property": "refractive index and optical absorption", "method": {"name": "r²SCAN with spin–orbit coupling, by independent particles, with the shift that would give HSE06's gap without the coupling, and without excitons, local fields or phonons", "program": "dft", "known_error": "In our tests it missed 15 measured gaps of compounds of Tl, Pb or Bi by 0.4 eV on average, mostly too low, and eight refractive indices were 4% too high."}, "notes": ["Each transition is smeared by 0.1 eV, which limits how well an onset is placed.", "The onsets rest on HSE06's gap, which is too narrow in such halides, and leave out excitons, which lower a real edge and so take back part of that error. In our tests on five, that gap lay from 1.5 eV under the measured edge of absorption to 0.3 above it.", "The remaining notes are on the crystal's structure and ground state.", "The gap of a halide in r²SCAN+rVV10 is typically 25 to 35% too narrow, by our tests.", "With spin–orbit coupling a gap in r²SCAN+rVV10 is usually too narrow, so it needn't be nearer the real one than the gap without."], "structure": {"cell": {"a": 7.382, "b": 12.784, "c": 7.378, "beta": 109.32}, "sites": [["Li", "2a", 0, 0, 0], ["Li", "2a", 0, 0.3427, 0], ["Li", "2b", 0, 0.5134, 0.5], ["Y", "2a", 0, 0.6699, 0], ["I", "4c", 0.2446, 0.5015, 0.254], ["I", "4c", 0.2447, 0.166, 0.2462], ["I", "4c", 0.2513, 0.8383, 0.2441]], "relaxed_in": "r²SCAN+rVV10", "starting_structure": "a calculated one, made by putting other elements into a structure from the Materials Project or the Crystallography Open Database and relaxing it with the learned potential PET-OMat"}, "values": {"refractive_index_at_long_wavelengths": 2.03, "electronic_permittivity": 4.13, "refractive_index_at_589_nm": 2.11, "refractive_index_at_589_nm_by_polarisation": {"nearly perpendicular to the ab plane": 2.1, "at 5° from a": 2.11, "along b": 2.11}, "birefringence_at_long_wavelengths": 0.016, "birefringence_at_589_nm": 0.02, "abbe_number": 19, "onset_of_direct_absorption_at_1_per_μm_eV": 4.0, "onset_above_band_gap_eV": 0.28, "onset_of_direct_absorption_at_10_per_μm_eV": 4.22, "direct_absorption_at_589_nm_per_μm": 0, "efficiency_of_an_ideal_solar_cell_0.5_μm_thick_by_direct_absorption_percent": 0.0}, "ground_state": {"method": "r²SCAN+rVV10", "program": "dft", "energy_above_hull_meV_per_atom": 2, "magnetic_order": "none"}, "notes_on_the_results": {"notes": ["Every transition is moved up by 0.58 eV, which without the coupling would make the least direct gap 4.11 eV, as in HSE06. The coupling narrows r²SCAN's least direct gap by 0.14 eV, to 3.39 eV, which the shift makes 3.97 eV. It narrows r²SCAN's band gap by 0.34 eV, and the same change turns the 4.06 eV in HSE06 into 3.71 eV.", "The polarisations' onsets lie close together: their spread, from where one reaches 1 per μm to where all do, is 0.06 eV.", "Up to 11 eV, the mean ε₂, smoothed by 0.1 eV, has peaks of 3.5 at 5.0 eV and 7.7 at 7.5 eV.", "Without the coupling, by the same functional and shift, absorption would reach 1 per μm at 4.25 eV, which is 0.19 eV above its band gap of 4.06 eV; the spread between polarisations would be 0.10 eV; the index at 589 nm would be 2.10; the Abbe number would be 20.3; a film's efficiency would be 0.0%."]}, "run_times": {"this_property": ["r²SCAN single point, 2 runs (10 atoms): 8 s (3×3×3 k-mesh) and 24 s (5×5×5 k-mesh) on 4 vCPUs.", "r²SCAN single point with band energies (10 atoms, 3×3×3 k-mesh, bands at 84 k-points): 18 s on 16 vCPUs (Intel Xeon).", "r²SCAN single point with band energies (10 atoms, 3×3×3 k-mesh, bands at 32 k-points): 19 s on 4 vCPUs (AMD EPYC).", "HSE06 single point with band energies (10 atoms, 3×3×3 k-mesh, bands at 7 k-points): 33 s on 16 vCPUs (Intel Xeon).", "r²SCAN+SOC single point with band energies (10 atoms, 3×3×3 k-mesh, with a search for the band edges over many further k-points): 15 s on 16 vCPUs (Intel Xeon).", "r²SCAN+SOC single point with independent-particle optics (10 atoms, 36 k-points, 972-point k-mesh for the optics, 246 bands): 17 min on 16 vCPUs (Intel Xeon).", "r²SCAN single point with independent-particle optics (10 atoms, 36 k-points, 972-point k-mesh for the optics, 123 bands): 59 s on 16 vCPUs (AMD EPYC).", "r²SCAN single point with independent-particle optics (10 atoms, 60 k-points, 30-point k-mesh for the optics, 123 bands, k·p interpolation between the k-points): 1.8 min on 4 vCPUs (AMD EPYC).", "Together these used 5.2 vCPU-hours."]}}